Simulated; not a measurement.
{"material": "A free film of rutile (P4₂/mnm) TiO2 with (100) faces, 6 layers of cations thick, in a 2×2 cell, at its crystal's own lattice, with 5 × (HF taken up) on each face of the cell", "series": ["A free film of rutile (P4₂/mnm) TiO2 with (100) faces, 6 layers of cations thick, in a 2×2 cell, at its crystal's own lattice, with both faces ended alike. What changes is the ending.", "A free film of rutile (P4₂/mnm) TiO2 with (100) faces, 6 layers of cations thick, in a 2×2 cell, at its crystal's own lattice, with n × (HF taken up) on each face of the cell. What changes is the number n."], "method": "Plane-wave PAW DFT in VASP 6.6.1, with static nuclei and a 600 eV cutoff, on a neutral periodic film of Ti24O48F10H10 with 14 Å of vacuum and a dipole correction. It was cut from the crystal's r²SCAN+rVV10 structure (indexed on a cell of 4.584, 4.584 and 2.951 Å at 90.0°, 90.0° and 90.0°), with a face of 5.901 × 9.168 Å at 90.0°. Energies are on a 2×1 k-mesh that is shifted off Γ. Levels are on a 2×2 one with Γ, which can miss a band's edge, and so are HSE06's energies, as differences from r²SCAN+rVV10's. One-shot HSE06 is HSE06's energy and levels on r²SCAN+rVV10's orbitals, without self-consistency. There is no vibrational energy, substrate or electrode. The learned potential PET-MAD, with an electrostatic term of ours, relaxed 870 arrangements of a face on 1 cut of the crystal, with the inside held, and then 48 whole films. With its steps, r²SCAN+rVV10 relaxed 6 structures, and this is the lowest that keeps the phase. The others ended +0.11, +0.16, +0.26, +0.32 and +0.39 eV from it. No larger cell was searched, and no other phase unless the film fell into it. Its cations were cut only as they can be in the face's smallest cell. Every atom was free, with no symmetry. The other functionals' values are single points on that structure and on its crystal's. By our own marks, a film keeps its phase if at most a twentieth of its middle layers' bonds break, as few are new, and as vectors they lie within 0.35 Å of the crystal's on average. A bond that moves by over 1.2 Å counts as broken.", "known_errors": ["We have no measured energy for this sort of ending.", "The crystals' ionisation energies in HSE06, one-shot or self-consistent, against 9 from photoemission on oxides and GaN: 7% off on average (our mark is 10%), and 3 are too large in size; the changes between them are 71% off (mark 50%), and 24 of 27 go the right way. This missed our marks.", "A search with twice the effort, from another seed, found a lower form, by over 0.02 J/m², in 3 of 34 films with an ending or moved ions that keep their phase. The largest gain was 0.09 J/m², or 8% of their mean surface energy.", "The records give the forms so found, but a film with no such start may have missed as much.", "With hydrogen on the faces, the levels depend on which of several nearly tied arrangements is lowest. In 33 of our first 94 watered films with several forms, those within 0.1 eV of each other differed by over 0.5 eV in the vacuum's step, and by up to 1.9 eV, or 30% of an ionisation energy.", "In PBEsol, Quantum ESPRESSO's energies for each area differ from VASP's by 1.1% on average, in 82 of our bare films.", "On average over the 83 of our bare TiO2 films that had both, one-shot HSE06 differs from self-consistent HSE06 by 1.2% in the energy for each area, -0.04 eV (-0.4%) in the ionisation energy and +0.40 eV (+10.1%) in the gap.", "All these functionals put the anatase, brookite and α-PbO₂-type crystals under rutile, but calorimetry has the first two 27 and 7 meV per cation over it (Ranade et al., 2002), so comparisons of TiO2's phases are biased against rutile."], "doubts": ["Some of these results are doubtful; see the notes after them."], "thickness_at_the_crystal's_density_nm": 1.38, "r²SCAN+rVV10_phase": "Of the 72 bonds that its middle has as cut, it has broken 0, and it has made 0 new. As vectors they lie 0.08 Å from the crystal's. The coordination there is 5.9. So it keeps its phase.", "energies": {"about": "The film's energy over that of its crystal and the gases, for the area of its two faces, so it's their mean. The cell takes up 10 HF, as free molecules at 0 K.", "surface_energy_J_per_m2": {"r²SCAN+rVV10": -0.872, "r²SCAN": -0.941, "PBEsol": -0.939, "LDA": -1.21, "one-shot HSE06": -0.813}, "the_compound's_usual_phase": "rutile (P4₂/mnm)", "the_film's_energy_over_that_phase's_crystal_and_the_gases_meV_per_cation": {"r²SCAN+rVV10": -245.5, "r²SCAN": -264.9, "PBEsol": -264.2, "LDA": -340.5, "one-shot HSE06": -228.7}, "coverage": "9.24 × (HF taken up) per nm²", "energy_of_the_change_from_the_bare_film_eV": {"for": "each (HF taken up)", "r²SCAN+rVV10": -1.375, "r²SCAN": -1.257, "PBEsol": -1.183, "LDA": -1.542, "one-shot HSE06": -1.056, "methods_agree_on_the_sign": "yes"}}, "r²SCAN+rVV10_stress": {"about": "The film's stress beyond its crystal's, as the mean of its two faces. It's positive where a face would shrink, and x is along the cell's first axis.", "surface_stress_N_per_m": {"xx": -0.83, "yy": -0.81, "xy": 0.0}}, "levels_eV": {"the_top's_vacuum_over_the_bottom's": {"r²SCAN+rVV10": 0.01, "r²SCAN": 0.01, "PBEsol": 0.01, "LDA": 0.01}, "about_the_edges": "Against the vacuum beside each face. The film's own edges are its last filled and first empty levels, wherever in the film they lie. The crystal's edges are those of the bulk, placed by the mean potential at the middle layers' cations, so they leave out surface states and confinement.", "the_film's_own_edges": {"r²SCAN+rVV10": {"top": {"ionisation_energy": 7.33, "electron_affinity": 4.87}, "bottom": {"ionisation_energy": 7.32, "electron_affinity": 4.86}, "gap": 2.46}, "one-shot HSE06": {"top": {"ionisation_energy": 8.02, "electron_affinity": 3.95}, "bottom": {"ionisation_energy": 8.02, "electron_affinity": 3.94}, "gap": 4.07}}, "the_crystal's_edges": {"r²SCAN+rVV10": {"top": {"ionisation_energy": 7.17, "electron_affinity": 4.97}, "bottom": {"ionisation_energy": 7.16, "electron_affinity": 4.96}, "gap": 2.2}, "one-shot HSE06": {"top": {"ionisation_energy": 7.86, "electron_affinity": 4.04}, "bottom": {"ionisation_energy": 7.85, "electron_affinity": 4.03}, "gap": 3.81}}, "change_in_the_crystal's_ionisation_energy_from_the_bare_film_as_the_faces'_mean": {"r²SCAN+rVV10": -0.51, "one-shot HSE06": -0.52, "methods_agree_on_the_sign": "yes"}}, "r²SCAN+rVV10_structure": {"about": "Coordinations are Hoppe's effective ones, with their weighted bond lengths. An anion's charge is Bader's, with its hydrogens'. A face's anions are those down to 1.2 Å under its outer layer of cations.", "space_group_within_0.05_A": "P1", "its_cut_leaves_two_like_faces": true, "the_crystal": {"coordination": 6.0, "bond_A": 1.954, "bader_charge_e": 2.37, "anions": ["16 O on 3 cations at 1.95 Å, -1.18 e"]}, "layers_of_cations_from_the_top": {"coordination": [5.6, 5.8, 5.9, 5.9, 5.8, 5.6], "bond_A": [1.917, 1.945, 1.951, 1.951, 1.946, 1.917], "bader_charge_e": [2.38, 2.36, 2.36, 2.36, 2.36, 2.38]}, "spacings_between_them_A": [2.295, 2.307, 2.292, 2.308, 2.295], "their_changes_from_the_crystal's_percent": [0.1, 0.7, 0.0, 0.7, 0.1], "each_face's_anions_and_any_foreign_ones_inside": {"top": ["3 F on 1 cation at 1.85 Å, -0.69 e", "2 F on 2 cations at 2.00 Å, -0.72 e", "2 O on 2 cations at 1.85 Å, -1.08 e", "4 O on 3 cations at 1.96 Å, -1.17 e", "1 OH2 on 1 cation at 2.13 Å, +0.07 e", "1 OH3 on 0 cations, +0.81 e"], "bottom": ["3 F on 1 cation at 1.85 Å, -0.69 e", "2 F on 2 cations at 2.00 Å, -0.73 e", "2 O on 2 cations at 1.85 Å, -1.08 e", "4 O on 3 cations at 1.96 Å, -1.17 e", "1 OH2 on 1 cation at 2.13 Å, +0.07 e", "1 OH3 on 0 cations, +0.81 e"]}, "cell_A": [[5.901, 0.0, 0.0], [0.0, 9.168, 0.0], [0.0, 0.0, 31.3]], "fractional_positions": {"O": "0.9945 0.0043 0.7756; 0.7385 0.3981 0.7320; 0.9990 0.1633 0.7118; 0.9870 0.6478 0.7098; 0.0003 0.8527 0.6575; 0.9967 0.3535 0.6557; 0.4941 0.8492 0.6555; 0.5020 0.3512 0.6550; 0.7477 0.0994 0.6395; 0.2493 0.1006 0.6393; 0.2477 0.5992 0.6386; 0.7467 0.6022 0.6378; 0.7505 0.9027 0.5825; 0.2462 0.9037 0.5823; 0.2466 0.4036 0.5816; 0.7497 0.4035 0.5814; 0.9972 0.1534 0.5658; 0.4990 0.1541 0.5652; 0.9985 0.6544 0.5650; 0.4980 0.6550 0.5648; 0.4983 0.8523 0.5085; 0.4979 0.3506 0.5084; 0.9990 0.3511 0.5083; 0.9984 0.8516 0.5082; 0.2472 0.1008 0.4921; 0.7493 0.1011 0.4918; 0.2486 0.6021 0.4918; 0.7482 0.6018 0.4918; 0.7491 0.4048 0.4354; 0.2481 0.4044 0.4352; 0.7477 0.9043 0.4350; 0.2497 0.9035 0.4345; 0.4972 0.1540 0.4187; 0.0003 0.1538 0.4185; 0.0007 0.6537 0.4180; 0.4963 0.6525 0.4179; 0.5003 0.3524 0.3624; 0.9992 0.3495 0.3615; 0.9977 0.8507 0.3610; 0.4991 0.8497 0.3609; 0.7450 0.1011 0.3452; 0.7525 0.5997 0.3448; 0.2502 0.1033 0.3444; 0.2469 0.6031 0.3428; 0.2602 0.3985 0.2905; 0.2482 0.9128 0.2884; 0.5086 0.1481 0.2683; 0.2526 0.7535 0.2244", "H": "0.1255 0.9439 0.7647; 0.8629 0.9462 0.7640; 0.9972 0.0875 0.7531; 0.5880 0.4411 0.7342; 0.8461 0.4790 0.7292; 0.4017 0.2295 0.2712; 0.6595 0.1906 0.2661; 0.2501 0.8371 0.2466; 0.3843 0.6955 0.2362; 0.1214 0.6935 0.2355", "F": "0.2690 0.8659 0.7323; 0.7218 0.8737 0.7301; 0.2715 0.3900 0.7279; 0.5020 0.1544 0.7117; 0.4989 0.6390 0.7091; 0.7483 0.3895 0.2911; 0.7449 0.9040 0.2886; 0.9751 0.1395 0.2723; 0.5252 0.6240 0.2700; 0.9781 0.6166 0.2679", "Ti": "0.2277 0.7382 0.6867; 0.2377 0.2587 0.6848; 0.7563 0.7540 0.6824; 0.7596 0.2441 0.6812; 0.4921 0.9918 0.6141; 0.4990 0.4994 0.6127; 0.0044 0.0049 0.6080; 0.0015 0.5050 0.6070; 0.7403 0.2510 0.5382; 0.7434 0.7563 0.5380; 0.2535 0.2492 0.5358; 0.2518 0.7488 0.5350; 0.9945 0.4969 0.4656; 0.9969 0.0023 0.4644; 0.5058 0.5048 0.4622; 0.5071 0.0014 0.4618; 0.2467 0.2564 0.3930; 0.2426 0.7539 0.3924; 0.7488 0.2482 0.3872; 0.7553 0.7427 0.3865; 0.4874 0.9937 0.3191; 0.4918 0.5052 0.3179; 0.0102 0.0077 0.3153; 0.0198 0.4886 0.3134"}}, "notes_on_the_results": {"doubts": ["Some of its molecules are on no cation, and can turn at little cost, so its levels and the vacuum's step are those of just one of many nearly tied arrangements."]}, "run_times": ["a crystal's r²SCAN+rVV10 relaxation in VASP, with steps from PET-MAD (6 atoms): 218 s on 8 vCPUs (AMD EPYC).", "a search of the faces with the learned potential PET-MAD, 5 runs (18 to 92 atoms): 155 to 1,015 s each on 16 vCPUs (AMD EPYC, Intel Xeon).", "a film's r²SCAN+rVV10 relaxation in VASP, with steps from PET-MAD (18 atoms): 491 s on 8 vCPUs (Intel Xeon).", "a film's r²SCAN+rVV10 relaxation in VASP, with steps from PET-MAD, 19 runs (92 atoms): 1,032 to 2,430 s each on 32 vCPUs (AMD EPYC, Intel Xeon).", "relaxations with the learned potential PET-MAD (92 atoms): 79 s on 8 vCPUs (AMD EPYC).", "a film's single points in VASP, in r²SCAN+rVV10, r²SCAN, PBEsol and the LDA, with Bader's charges by critic2 (92 atoms): 3,343 s on 32 vCPUs (AMD EPYC).", "a film's one-shot HSE06 single point in VASP, after one in r²SCAN+rVV10 (92 atoms): 2,464 s on 32 vCPUs (AMD EPYC).", "a crystal's single points in VASP, in r²SCAN+rVV10, r²SCAN, PBEsol and the LDA, with Bader's charges by critic2, 3 runs (6 to 24 atoms): 78 to 435 s each on 8 vCPUs (AMD EPYC, Intel Xeon).", "a crystal's one-shot HSE06 single point in VASP, after one in r²SCAN+rVV10 (24 atoms): 330 s on 16 vCPUs (Intel Xeon).", "a crystal's one-shot HSE06 single point in VASP, after one in r²SCAN+rVV10, 2 runs (6 atoms): 182 to 351 s each on 8 vCPUs (AMD EPYC).", "a film's single points in VASP, in r²SCAN+rVV10, r²SCAN, PBEsol and the LDA, with Bader's charges by critic2 (18 atoms): 339 s on 8 vCPUs (AMD EPYC).", "a film's one-shot HSE06 single point in VASP, after one in r²SCAN+rVV10 (18 atoms): 301 s on 16 vCPUs (AMD EPYC).", "a film's HSE06 single point in VASP, after one in r²SCAN+rVV10 (18 atoms): 3,705 s on 32 vCPUs (AMD EPYC).", "a crystal's HSE06 single point in VASP, after one in r²SCAN+rVV10 (6 atoms): 1,736 s on 16 vCPUs (AMD EPYC).", "a molecule's r²SCAN+rVV10 relaxation in VASP, and its single points in the other functionals (2 atoms): 496 s on 16 vCPUs (AMD EPYC)."]}